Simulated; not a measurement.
{"formula": "Na4Ca2SnP4", "space_group": "Cc", "property": "electric field gradients and quadrupole couplings", "method": {"name": "r²SCAN+rVV10", "program": "dft", "known_error": "In our tests on 74 crystals, 83 quadrupole couplings of various elements lay typically 10% from the measured ones, and within 25% four times in five, though small ones can be far off."}, "notes": ["The gradients are for atoms at rest. Vzz is the tensor's principal value of largest size. A coupling is the size of eQVzz/h, for the isotope's tabulated quadrupole moment Q (Stone, IAEA, INDC(NDS)-0833, 2021). A site's number counts its element's sites in the structure's order.", "Spin–orbit coupling is left out, which can move the gradients at and beside Sn. In our tests it moved some heavy elements' by next to nothing, and Bi's in Bi₂Se₃ by over half.", "The remaining notes are on the crystal's structure and ground state.", "The gap in r²SCAN+rVV10 is typically 20 to 30% too narrow, by our tests."], "caution": "Some of these results are doubtful; see the notes after them.", "structure": {"cell": {"a": 9.33, "b": 16.184, "c": 7.074, "beta": 92.34}, "sites": [["Na", "4a", 0, 0.0726, 0], ["Na", "4a", 0.0786, 0.4241, 0.5525], ["Na", "4a", 0.0862, 0.231, 0.6968], ["Na", "4a", 0.2945, 0.3556, 0.0249], ["Ca", "4a", 0.2838, 0.0265, 0.6963], ["Ca", "4a", 0.4967, 0.236, 0.7055], ["Sn", "4a", 0.296, 0.1671, 0.3157], ["P", "4a", 0.0058, 0.4107, 0.955], ["P", "4a", 0.0725, 0.0916, 0.4075], ["P", "4a", 0.2843, 0.3114, 0.4295], ["P", "4a", 0.294, 0.1617, 0.96]], "relaxed_in": "r²SCAN+rVV10", "starting_structure": "a calculated one from the Materials Project"}, "values": {"sites": {"Na1": {"Vzz_1e21_V_per_m2": -1.18, "asymmetry": 0.84, "Vzz_axis": "at 16° to its shortest bond (to P)", "isotope": "23Na", "quadrupole_coupling_size_MHz": 2.96, "highest_NQR_line_MHz": 1.64}, "Na2": {"Vzz_1e21_V_per_m2": -0.87, "asymmetry": 0.94, "Vzz_axis": "at 16° to its shortest bond (to P)", "isotope": "23Na", "quadrupole_coupling_size_MHz": 2.19, "highest_NQR_line_MHz": 1.25}, "Na3": {"Vzz_1e21_V_per_m2": -0.43, "asymmetry": 0.76, "Vzz_axis": "at 44° to its shortest bond (to P)", "isotope": "23Na", "quadrupole_coupling_size_MHz": 1.09, "highest_NQR_line_MHz": 0.595}, "Na4": {"Vzz_1e21_V_per_m2": 1.02, "asymmetry": 0.84, "Vzz_axis": "towards a neighbouring P", "isotope": "23Na", "quadrupole_coupling_size_MHz": 2.56, "highest_NQR_line_MHz": 1.42}, "Ca1": {"Vzz_1e21_V_per_m2": 1.26, "asymmetry": 0.81, "isotope": "43Ca", "quadrupole_coupling_size_MHz": 1.24, "highest_NQR_line_MHz": 0.248}, "Ca2": {"Vzz_1e21_V_per_m2": 1.49, "asymmetry": 0.32, "isotope": "43Ca", "quadrupole_coupling_size_MHz": 1.47, "highest_NQR_line_MHz": 0.312}, "Sn": {"Vzz_1e21_V_per_m2": -4.23, "asymmetry": 0.9}, "P1": {"Vzz_1e21_V_per_m2": 7.71, "asymmetry": 0.11}, "P2": {"Vzz_1e21_V_per_m2": 7.12, "asymmetry": 0.21}, "P3": {"Vzz_1e21_V_per_m2": 7.82, "asymmetry": 0.12}, "P4": {"Vzz_1e21_V_per_m2": 5.88, "asymmetry": 0.14}}}, "ground_state": {"method": "r²SCAN+rVV10", "program": "dft", "energy_above_hull_meV_per_atom": 0, "magnetic_order": "none"}, "notes_on_the_results": {"notes": ["Where the asymmetry is near 1, Vzz's sign and axis say little."]}, "run_times": {"this_property": ["r²SCAN+rVV10 single point with electric field gradients (22 atoms, 80 k-points): 32 s on 16 vCPUs (Intel Xeon)."]}}